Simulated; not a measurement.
{"series": "Exchange of hydroxide, oxide or water for C₂H₄O₂, to give W(VI) with 2 × acetate, at a net charge of q", "what_changes": "the net charge q, by protons", "about": "These values are gathered from the members' own records, and the series may have further members that aren't given here. A pair of members is compared in the methods that have both. The methods disagree on it if two put it in opposite orders, each by more than any stated margin, and it's otherwise too close to tell if one is within that margin. Signs are counted likewise. A percentage is null where the mean size is within the margin. Agreement between methods doesn't show that they're right.", "quantities": [{"quantity": "log₁₀ K of exchange, with 12 outer waters", "methods_and_checks": ["Single points in def2-TZVPD and SMD water, with any CCSD(T) in a local approximation (DLPNO) and near its basis limit, on B3LYP-D4's structures and vibrations of the lowest forms that a learned potential proposed, at 25 °C. Any CCSD(T) has ωB97M-V's outer waters. All methods share their arrangements, which scatter by about 6 kJ/mol a solute, so small differences between members may be chance. We found too few measured constants of this sort to check it. As a rough guide, this is the check of our binding constants. Against 553 binding constants that were measured, or follow from measured constants, ωB97M-V's values with 12 outer waters were 2.5 powers of ten off on average (50% of their mean size), with a mean error of +1.8.", "The local approximation can err more for a metal's oxo ions than for other species. On seven such reactions it was within 0.04 eV of canonical CCSD(T) for four, and off by 1.0, 2.2 and 2.3 powers of ten for the rest, the last being for HMnO₄'s pKa with no outer waters, which it puts at −2.0 against the canonical −4.3 (about 50% off)."], "members": [{"member": "q = 0", "note": "[WO₂(C₂H₃O₂)(OH)(H₂O)₂] + C₂H₄O₂ ⇌ [WO₂(C₂H₄O₂)₂(OH)₂] + H₂O.", "ωB97M-V": -3.5, "PBE0-D3(BJ)": -3.8, "r²SCAN-D4": -4.1, "CCSD(T)": -4.0}, {"member": "q = −1", "note": "[WO₂(C₂H₃O₂)(OH)₂(H₂O)]⁻ + C₂H₄O₂ ⇌ [WO₂(C₂H₃O₂)₂(OH)(H₂O)]⁻ + H₂O.", "ωB97M-V": 0.8, "PBE0-D3(BJ)": 0.7}, {"member": "q = −2", "note": "[WO₂(C₂H₃O₂)(OH)₃]²⁻ + C₂H₄O₂ ⇌ [WO₂(C₂H₃O₂)₂(OH)₂]²⁻ + H₂O.", "ωB97M-V": 5.8, "PBE0-D3(BJ)": 4.9, "r²SCAN-D4": 4.6, "CCSD(T)": 5.8}]}, {"quantity": "log₁₀ K of exchange, with no outer waters", "methods_and_checks": ["Single points in def2-TZVPD and SMD water, with any CCSD(T) in a local approximation (DLPNO) and near its basis limit, on B3LYP-D4's structures and vibrations of the lowest forms that a learned potential proposed, at 25 °C. Each species' form was chosen by ωB97M-V, allowing for outer waters, and so needn't be its lowest without them, or in another method. We found too few measured constants of this sort to check it. As a rough guide, this is the check of our binding constants. Against 553 binding constants that were measured, or follow from measured constants, ωB97M-V's values with no outer waters were 9.3 powers of ten off on average (185% of their mean size), with a mean error of +9.3.", "The local approximation can err more for a metal's oxo ions than for other species. On seven such reactions it was within 0.04 eV of canonical CCSD(T) for four, and off by 1.0, 2.2 and 2.3 powers of ten for the rest, the last being for HMnO₄'s pKa with no outer waters, which it puts at −2.0 against the canonical −4.3 (about 50% off)."], "members": [{"member": "q = 0", "note": "[WO₂(C₂H₃O₂)(OH)(H₂O)₂] + C₂H₄O₂ ⇌ [WO₂(C₂H₄O₂)₂(OH)₂] + H₂O.", "ωB97M-V": -1.1, "PBE0-D3(BJ)": -1.0, "r²SCAN-D4": -1.0, "LC-ωPBE-D3(BJ)": -1.0, "CCSD(T)": -1.7}, {"member": "q = −1", "note": "[WO₂(C₂H₃O₂)(OH)₂(H₂O)]⁻ + C₂H₄O₂ ⇌ [WO₂(C₂H₃O₂)₂(OH)(H₂O)]⁻ + H₂O.", "ωB97M-V": -1.3, "PBE0-D3(BJ)": -1.7, "r²SCAN-D4": -1.8, "LC-ωPBE-D3(BJ)": -1.4}, {"member": "q = −2", "note": "[WO₂(C₂H₃O₂)(OH)₃]²⁻ + C₂H₄O₂ ⇌ [WO₂(C₂H₃O₂)₂(OH)₂]²⁻ + H₂O.", "ωB97M-V": 3.7, "PBE0-D3(BJ)": 3.6, "r²SCAN-D4": 3.4, "LC-ωPBE-D3(BJ)": 3.9, "CCSD(T)": 3.6}]}, {"quantity": "the product's shortest bond from the centre to that ligand, in Å", "methods_and_checks": ["B3LYP-D4 in C-PCM water, with no outer waters. Each species' form was chosen by ωB97M-V, allowing for outer waters, and so needn't be its lowest without them, or in another method."], "members": [{"member": "q = 0", "note": "In [WO₂(C₂H₄O₂)₂(OH)₂].", "B3LYP-D4": 2.31}, {"member": "q = −1", "note": "In [WO₂(C₂H₃O₂)₂(OH)(H₂O)]⁻.", "B3LYP-D4": 2.045}, {"member": "q = −2", "note": "In [WO₂(C₂H₃O₂)₂(OH)₂]²⁻.", "B3LYP-D4": 2.233}]}]}